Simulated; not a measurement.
{"formula": "Cs3Mn2O4", "space_group": "P2_1/c", "property": "orbital make-up of the electronic states", "method": {"name": "r²SCAN+U (U = 1.7 eV on Mn), with Löwdin's projections of the states", "program": "our DFT code", "known_error": "In our tests on eleven compounds of Cr to Ni, VASP's U, which acts on other orbitals than our DFT code's, gave the d states 1 to 9 points more of the valence edge, in one made the lowest empty state another band's, and moved the d states' centre up by up to 0.4 eV and the anion's p down by up to 0.6 in the five where those were compared, while another choice of orbitals often changes a share by 10 to 60% of itself."}, "notes": ["Our DFT code projects the states on free atoms' orbitals, made orthogonal by Löwdin's method, and our own script averages over energy, so counts and shares are approximate.", "A shell's centre is the mean energy of the middle 80% of its filled states, over all its element's atoms, and its marks are the means around their 10% and 90% points. Its count includes its share of the bonds, so a formally empty shell has one too.", "What a shell has below the lowest energy that is counted, as in the 2s bands of N, O and F, is left out, so its count can be short.", "Energies are from the valence-band top, and states are counted down to −12 eV, or −17 for Cs 5p. A shell may have gaps between its marks, so its centre is a mean and needn't be a level. Weight in a distant band can pull a mark far out, and the centre too.", "The U lowers the filled states of the shell that it acts on and raises the empty ones, so these figures depend on its size.", "The shares of the highest filled and the lowest empty state are means over any states that are degenerate with them. Those within 0.3 eV can differ, since a flatter band nearby can outweigh that state.", "The rest of the states lies in shells that aren't named, such as most elements' outer s, or in no orbital, as between the atoms. Most metals' empty p shells aren't projected on, so their neighbours' counts and shares take in part of that weight.", "The empty d shell of Cs isn't projected on, so the other atoms' shares take in part of that weight.", "These states are calculated without spin–orbit coupling, which would split Cs 5p.", "The remaining notes are on the crystal's structure and ground state.", "In our tests on oxides, the gap in r²SCAN with a U missed measured ones by 0.5 eV on average, and was about as often too wide as too narrow.", "r²SCAN+U can choose the wrong magnetic order, or give one to a crystal that really has none."], "caution": "The crystal's structure or ground state is in some doubt; see the notes after the results.", "values": {"filled_shells": {"Cs 5p": {"electrons_per_atom": 5.9, "centre_eV": -9.05, "lower_mark_eV": -9.8, "upper_mark_eV": -8.3}, "Mn 3d": {"electrons_per_atom": 5.1, "centre_eV": -3.17, "lower_mark_eV": -4.9, "upper_mark_eV": -0.7}, "O 2p": {"electrons_per_atom": 5.2, "centre_eV": -2.89, "lower_mark_eV": -4.6, "upper_mark_eV": -0.9}}, "shares_within_0.3_eV_of_the_valence_band_top_percent": {"O 2p": 53, "Mn 3d": 40, "the rest": 7}, "shares_within_0.3_eV_of_the_conduction_band_bottom_percent": {"Mn 3d": 48, "O 2p": 39, "the rest": 13}, "shares_of_the_highest_filled_state_percent": {"O 2p": 55, "Mn 3d": 38, "the rest": 7}, "shares_of_the_lowest_empty_state_percent": {"Mn 3d": 47, "O 2p": 39, "the rest": 14}}, "structure": {"cell": {"a": 12.795, "b": 10.864, "c": 12.758, "beta": 118.77}, "sites": [["Cs", "4e", 0.0069, 0.141, 0.1044], ["Cs", "4e", 0.0914, 0.021, 0.6743], ["Cs", "4e", 0.1363, 0.6724, 0.729], ["Cs", "4e", 0.3416, 0.1603, 0.2673], ["Cs", "4e", 0.4376, 0.0018, 0.8297], ["Cs", "4e", 0.4765, 0.6627, 0.8929], ["Mn", "4e", 0.2007, 0.2424, 0.4508], ["Mn", "4e", 0.2452, 0.5066, 0.0043], ["Mn", "4e", 0.2579, 0.0077, 0.9855], ["Mn", "4e", 0.2979, 0.7432, 0.5444], ["O", "4e", 0.1217, 0.1014, 0.961], ["O", "4e", 0.1474, 0.6453, 0.9777], ["O", "4e", 0.1507, 0.0817, 0.3593], ["O", "4e", 0.2838, 0.6284, 0.4079], ["O", "4e", 0.2883, 0.1355, 0.6016], ["O", "4e", 0.289, 0.5861, 0.6247], ["O", "4e", 0.3223, 0.1406, 0.9391], ["O", "4e", 0.3915, 0.5976, 0.0782]], "relaxed_in": "r²SCAN+U (U = 1.7 eV on Mn)", "starting_structure": "a measured one from the Crystallography Open Database"}, "ground_state": {"method": "r²SCAN+U", "program": "our DFT code", "energy_above_hull_meV_per_atom": 0, "magnetic_order": "antiferromagnetic", "kind_of_order_is_decided_in_this_method": false}, "notes_on_the_results": {"notes": ["The highest energy at which Cs 5p holds most of the states is −8.18 eV, and the next band begins 2.60 eV above that.", "The remaining notes are on the crystal's structure and ground state.", "The magnetic order is undecided, since the lowest states are too close to rank with confidence.", "The gap depends on the order: in r²SCAN+U and on the same k-points, another state, with a net moment of 0.5 μB per formula unit, has a gap that is 0.06 eV narrower.", "The electrons with a U may settle in several states, and this is the lowest that a search found in this cell."]}, "run_times": {"this_property": ["Our DFT code, r²SCAN+U single point with density of states (72 atoms, 3×3×3 k-mesh, 5×5×5 k-mesh for the density of states, spin-polarised): 33 min on 16 vCPUs (Intel Xeon)."]}}